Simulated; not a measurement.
{"formula": "Ir2CrGa", "space_group": "P4/mmm", "property": "relaxed structure and formation energy", "method": {"name": "r²SCAN", "program": "our DFT code", "known_error": "On magnetic metals in our tests, it missed measured formation enthalpies by 0.08 eV per atom and volumes by 2% on average. Its competing phases and elements may have used any of our builds. Put on one zero, their energies agreed within 0.13 meV per atom in nine of ten, but about one magnetic run in fifty ended in another state."}, "notes": ["A learned potential took the relaxation's first steps, and DFT finished it. No distortion of lower symmetry was looked for, except any that an order of spins or orbitals brings, so the crystal may be unstable against one.", "The values with spin–orbit coupling rest on a further run, with no atom moved and the spins started along c. All the others leave it out. In our tests on six compounds, our DFT code and VASP differed by 0.01 eV per atom on average in the coupling's effect on the formation energy.", "The hull is built from a list of measured and predicted phases of these elements, in the same method. Most of those were relaxed by a learned potential and then loosely by DFT, which in a few left the potential's cell as it was.", "In our tests the cohesive energies of 22 transition metals missed by 0.4 eV per atom on average, and a compound carries its elements' errors in proportion.", "The states at the Fermi level are averaged over about 0.1 eV.", "r²SCAN puts the magnetic metals Cr, Fe and Co too low in energy beside many of their compounds, so one that has been made can seem unstable, most of all where that element is among its competing phases. In our tests, the formation energies of CoSb, Co₂P, Zr₂Co, HfCo₂, FeGe, FeSi and Cr₃Si lay about 0.1 to 0.2 eV per atom above measured ones, but those of Pt's alloys with Cr or Fe (CrPt₃, FePt, FePt₃ and Fe₃Pt) lay about as far below.", "r²SCAN can give a metal moments that are too large, or that the real one lacks, and can choose the wrong order."], "values": {"formation_energy_eV_per_atom": -0.37, "energy_above_hull_meV_per_atom": 0, "cohesive_energy_eV_per_atom": 5.51, "band_gap_eV": 0.0, "states_at_fermi_level_per_eV_per_atom": 0.32, "unenhanced_sommerfeld_coefficient_mJ_per_K2_per_mol_of_atoms": 0.76, "density_g_per_cm3": 15.32, "volume_Å3_per_atom": 13.71, "magnetic_order": "antiferromagnetic", "kind_of_order_is_decided_in_this_method": true, "net_moment_μB_per_formula_unit": 0.0, "formation_energy_with_spin_orbit_eV_per_atom": -0.35, "band_gap_with_spin_orbit_eV": 0.0, "states_at_fermi_level_with_spin_orbit_per_eV_per_atom": 0.33, "dimensions_of_bonding": 3, "is_polar": false, "nearest_neighbours_Å": {"Ir–Ga": 2.61, "Ir–Cr": 2.65}, "neighbours": {"Ir": "4 Ga at 2.61 Å, 4 Cr at 2.65 Å and 4 Ir at 2.83 Å [cuboctahedron]", "Cr": "8 Ir at 2.65 Å and 4 Cr at 2.83 Å [cuboctahedron]", "Ga": "8 Ir at 2.61 Å and 4 Ga at 2.83 Å [cuboctahedron]"}, "shortest_distances_of_other_pairs_Å": {"Cr–Ga": 3.41}, "lowest_mixture_of_other_formulas": [{"formula": "CrIr", "space_group": "Pmma", "share_of_atoms": 0.4, "formation_energy_eV_per_atom": -0.249, "structure_is_by_analogy": true}, {"formula": "Ir3Ga5", "space_group": "P-4n2", "share_of_atoms": 0.4, "formation_energy_eV_per_atom": -0.517, "structure_is_from": "the Materials Project"}, {"formula": "CrIr3", "space_group": "Pm-3m", "share_of_atoms": 0.2, "formation_energy_eV_per_atom": -0.249, "structure_is_from": "the Materials Project"}], "energy_above_that_mixture_meV_per_atom": -14}, "structure": {"cell": {"a": 2.834, "c": 6.829}, "sites": [["Ir", "2g", 0, 0, 0.2544], ["Cr", "1c", 0.5, 0.5, 0], ["Ga", "1d", 0.5, 0.5, 0.5]], "relaxed_in": "r²SCAN", "before_relaxation": {"source": "a calculated one from the Alexandria database", "space_group": "P4/mmm", "cell": {"a": 2.773, "c": 7.169}, "sites": [["Ir", "2g", 0, 0, 0.2402], ["Cr", "1c", 0.5, 0.5, 0], ["Ga", "1d", 0.5, 0.5, 0.5]]}}, "notes_on_the_results": {"notes": ["The formation energy is relative to fcc Ir, antiferromagnetic bcc Cr and α-Ga.", "Another structure of this formula, one built by analogy with a form of Rh₂CrGa, in space group Fm-3m, lies 19 meV per atom above the crystal."]}, "run_times": {"relaxation_and_ground_state": ["The learned potential PET-OMat, first guess at the structure, which DFT may not use (4 atoms): 9 s on 4 vCPUs (AMD EPYC).", "Our DFT code, r²SCAN single point, 11 runs: from 5 s (4 atoms, 768 k-points, light settings) to 22 s (8 atoms, 384 k-points, spin-polarised, light settings) on 4 vCPUs (Intel Xeon), summing to 2.0 min.", "Our DFT code, r²SCAN single point (16 atoms, 192 k-points, spin-polarised, light settings): 14 s on 16 vCPUs (Intel Xeon).", "Our DFT code, r²SCAN relaxation (4 atoms, 726 k-points, spin-polarised, 6 steps): 17 s on 4 vCPUs (Intel Xeon).", "Our DFT code, r²SCAN relaxation, 3 runs (spin-polarised): from 10 s (4 atoms, 3,888 k-points, 4 steps) to 10 s (8 atoms, 360 k-points, 6 steps) on 16 vCPUs (AMD EPYC), summing to 30 s.", "Our DFT code, r²SCAN single point with band energies (8 atoms, 800 k-points, bands at 184 k-points, spin-polarised): 10 s on 16 vCPUs (AMD EPYC).", "Our DFT code, r²SCAN single point with density of states (8 atoms, 147 k-points, 1,176-point k-mesh for the density of states, spin-polarised): 20 s on 4 vCPUs (Intel Xeon).", "Our DFT code, r²SCAN+SOC single point with density of states (8 atoms, 147 k-points, 1,176-point k-mesh for the density of states): 21 s on 16 vCPUs (Intel Xeon).", "Together these used 31 vCPU-minutes."]}}